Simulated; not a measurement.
{"formula": "YNiSn4", "space_group": "Cmmm", "property": "relaxed structure and formation energy", "method": {"name": "r²SCAN", "program": "dft", "known_error": "On alloys and other crystals with few anions or none in our tests, it missed measured formation enthalpies by 0.05 eV per atom and volumes by 1.5% on average. Its competing phases and elements may have used any of our builds. Put on one zero, their energies agreed within 0.13 meV per atom in nine of ten, but about one magnetic run in fifty ended in another state."}, "notes": ["A learned potential took the relaxation's first steps, and DFT finished it. No distortion of lower symmetry was looked for, except any that an order of spins or orbitals brings, so the crystal may be unstable against one.", "The values with spin–orbit coupling rest on a further run, with no atom moved. All the others leave it out.", "The hull is built from a list of measured and predicted phases of these elements, in the same method. Most of those were relaxed by a learned potential and then loosely by DFT, which in a few left the potential's cell as it was.", "In our tests the cohesive energies of 22 transition metals missed by 0.4 eV per atom on average, and a compound carries its elements' errors in proportion.", "The states at the Fermi level are averaged over about 0.1 eV.", "A label such as Sn1 counts that element's sites, in the structure's order.", "The formation energy is relative to hcp Y (ferromagnetic in r²SCAN, unlike the real metal; the moments lower that metal by about 40 meV per Y atom), ferromagnetic fcc Ni and grey Sn.", "Our list of phases has no other structure of this formula, so none was compared.", "r²SCAN puts grey tin, the reference for Sn, about 0.1 eV per atom too far below white tin, the metal (against the real difference in Mehl et al., arXiv:2010.07168). So a metal's formation energy can be about 0.1 eV too high for each Sn atom, as our fit to measured intermetallics also finds, with a wide scatter. That changes its energy above the hull only where elemental Sn is a competing phase."], "values": {"formation_energy_eV_per_atom": -0.347, "energy_above_hull_meV_per_atom": 55, "cohesive_energy_eV_per_atom": 3.98, "band_gap_eV": 0.0, "states_at_fermi_level_per_eV_per_atom": 0.37, "unenhanced_sommerfeld_coefficient_mJ_per_K2_per_mol_of_atoms": 0.86, "density_g_per_cm3": 7.41, "volume_Å3_per_atom": 23.25, "magnetic_order": "none", "formation_energy_with_spin_orbit_eV_per_atom": -0.346, "band_gap_with_spin_orbit_eV": 0.0, "states_at_fermi_level_with_spin_orbit_per_eV_per_atom": 0.36, "dimensions_of_bonding": 3, "is_polar": false, "nearest_neighbours_Å": {"Ni–Sn": 2.64, "Sn–Sn": 2.95, "Y–Sn": 3.19}, "neighbours": {"Y": "10 Sn at 3.19 to 3.49 Å", "Ni": "8 Sn at 2.64 to 2.73 Å and 1 Ni at 2.94 Å", "Sn1 and Sn2": "4 Ni at 2.64 to 2.66 Å and 6 Sn at 3.08 to 3.11 Å", "Sn3 and Sn5": "2 Ni at 2.72 to 2.73 Å (107 to 108° apart), 5 Sn at 3.08 to 3.11 Å and 2 Y at 3.26 to 3.27 Å", "Sn4": "2 Sn at 2.95 Å and 6 Y (4 at 3.19 and 2 at 3.49 Å)"}, "lowest_mixture_of_other_formulas": [{"formula": "Y2NiSn6", "space_group": "Cmmm", "share_of_atoms": 0.75, "formation_energy_eV_per_atom": -0.489, "structure_is_by_analogy": true}, {"formula": "NiSn", "space_group": "P6_3/mmc", "share_of_atoms": 0.167, "formation_energy_eV_per_atom": -0.21}, {"formula": "Sn", "share_of_atoms": 0.083}], "energy_above_that_mixture_meV_per_atom": 55}, "structure": {"cell": {"a": 4.373, "b": 28.833, "c": 4.426}, "sites": [["Y", "4i", 0, 0.3093, 0], ["Ni", "4j", 0, 0.0511, 0.5], ["Sn", "2a", 0, 0, 0], ["Sn", "2c", 0.5, 0, 0.5], ["Sn", "4i", 0, 0.1067, 0], ["Sn", "4j", 0, 0.2157, 0.5], ["Sn", "4j", 0, 0.3928, 0.5]], "relaxed_in": "r²SCAN", "before_relaxation": {"source": "a calculated one from the Alexandria database", "space_group": "Cmmm", "cell": {"a": 4.41, "b": 28.76, "c": 4.495}, "sites": [["Y", "4i", 0, 0.3068, 0], ["Ni", "4j", 0, 0.0518, 0.5], ["Sn", "2a", 0, 0, 0], ["Sn", "2c", 0.5, 0, 0.5], ["Sn", "4i", 0, 0.1082, 0], ["Sn", "4j", 0, 0.2145, 0.5], ["Sn", "4j", 0, 0.3909, 0.5]]}}, "notes_on_the_results": {"notes": ["No lower state came from starting with parallel or opposed spins."]}, "run_times": {"relaxation_and_ground_state": ["The learned potential PET-OMat, first guess at the structure, which DFT may not use (12 atoms): 7 s on 4 vCPUs (Intel Xeon).", "r²SCAN single point, 8 runs (12 atoms): from 15 s (160 k-points, light settings) to 38 s (120 k-points, spin-polarised, light settings) on 4 vCPUs (Intel Xeon), summing to 3.0 min.", "r²SCAN single point, 5 runs: from 13 s (12 atoms, 495 k-points) to 32 s (24 atoms, 100 k-points, spin-polarised, light settings) on 16 vCPUs (AMD EPYC), summing to 1.8 min.", "r²SCAN relaxation, 2 runs (12 atoms): 17 s (243 k-points, 6 steps) and 25 s (495 k-points, 4 steps) on 16 vCPUs (AMD EPYC).", "r²SCAN single point with band energies (12 atoms, 243 k-points, bands at 166 k-points): 14 s on 16 vCPUs (AMD EPYC).", "r²SCAN single point with density of states (12 atoms, 100 k-points, 800-point k-mesh for the density of states): 13 s on 16 vCPUs (AMD EPYC).", "r²SCAN+SOC single point with density of states (12 atoms, 100 k-points, 800-point k-mesh for the density of states): 44 s on 16 vCPUs (AMD EPYC).", "Together these used 72 vCPU-minutes."]}}